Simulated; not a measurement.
{"formula": "Rb3NpF7", "space_group": "Cm", "property": "effective masses", "method": {"name": "r²SCAN without spin–orbit coupling or phonons, as the bare bands' conductivity masses, averaged over each edge's carriers at 300 K", "program": "The DFT code and BoltzTraP2 26.3.1"}, "notes": ["A carrier's mass is the harmonic mean over directions.", "The distance to the next band is the least at one k-point, among the states within 0.1 eV of the edge.", "The masses are averaged over magnetic domains.", "The moments are held in their order, which a real crystal may have lost at 300 K. Another order, even of nearly the same energy, can halve or double a heavy mass.", "Values are capped at 50 mₑ. A heavier mass is only rough, and the interpolation's noise can make it far too light.", "In reality an actinide's 5f bands are much changed by spin–orbit coupling and by correlation, which are left out, so the figures for any edge that is made of them are only a rough guide.", "The remaining notes are on the crystal's structure and ground state.", "A partly filled 5f shell has several states in r²SCAN, and a calculation can end in one that is up to 0.1 eV per atom above the lowest, with another gap and another ranking of the magnetic orders.", "The ground state's moments on neptunium are the spins alone, without the orbital moments that spin–orbit coupling brings. The real moments on neptunium, and their order, may be quite different, or they may vanish.", "r²SCAN puts the filled 5f levels of neptunium too high and the empty ones too low, so the real gap may be much wider than r²SCAN's, as it was by 1.5 to 2 eV in our tests of three dioxides.", "With spin–orbit coupling a gap in r²SCAN is usually too narrow, so it needn't be nearer the real one than the gap without.", "r²SCAN can choose the wrong magnetic order, or give one to a crystal that really has none."], "caution": "Some of these results are doubtful; see the notes after them.", "structure": {"cell": {"a": 9.061, "b": 8.584, "c": 7.347, "beta": 124.54}, "sites": [["Rb", "2a", 0, 0, 0], ["Rb", "4b", 0.0026, 0.2639, 0.5179], ["Np", "2a", 0.459, 0, 0.9854], ["F", "2a", 0.1505, 0, 0.7643], ["F", "2a", 0.3637, 0, 0.2075], ["F", "2a", 0.6374, 0, 0.8686], ["F", "4b", 0.1318, 0.3196, 0.2297], ["F", "4b", 0.3687, 0.2138, 0.7758]], "relaxed_in": "r²SCAN", "starting_structure": "a calculated one from the Alexandria database"}, "values": {"electron_mass_mₑ": "over 50", "electron_masses_by_direction_mₑ": {"at 11° from the normal to the bc plane": "over 50", "along b": "over 50", "at 11° from c": "over 50"}, "electron_density_of_states_mass_mₑ": 40, "effective_density_of_conduction_states_at_300_K_per_cm3": 6.4e+21, "distance_to_the_next_conduction_band_of_its_spin_eV": 0.0, "hole_mass_mₑ": "over 50", "hole_masses_by_direction_mₑ": {"at 8° from [101]": "over 50", "along b": "over 50", "at 6° from [10−1]": "over 50"}, "hole_density_of_states_mass_mₑ": 45, "effective_density_of_valence_states_at_300_K_per_cm3": 7.5e+21, "distance_to_the_next_valence_band_of_its_spin_eV": 0.0}, "ground_state": {"method": "r²SCAN", "program": "dft", "energy_above_hull_meV_per_atom": 0, "magnetic_order": "antiferromagnetic", "kind_of_order_is_decided_in_this_method": false}, "notes_on_the_results": {"notes": ["Electrons: 4100 mₑ at 11° from the normal to the bc plane, 4900 along b and 6500 at 11° from c, with a harmonic mean of 5000. Their density-of-states mass, with all bands and valleys, is 40.3 mₑ. At the edge's own wavevector, the next band of its spin lies 0.01 eV higher. Among the states within 0.1 eV of the edge, that vertical distance falls to zero.", "Holes: 980 mₑ at 8° from [101], 3800 along b and 6200 at 6° from [10−1], with a harmonic mean of 2100. Their density-of-states mass, with all bands and valleys, is 44.8 mₑ. At the edge's own wavevector, the next band of its spin lies 0.02 eV lower. Among the states within 0.1 eV of the edge, that vertical distance falls to zero.", "The gap of these bands, 1.95 eV, is well under HSE06's, 4.26, so their edges may be other states than the real ones, or have other shapes.", "The magnetic cell is twice as large as the crystal's primitive cell. That folds the bands, so the next band can be the same one, brought from another wavevector.", "The remaining notes are on the crystal's structure and ground state.", "The magnetic order is undecided, since the orders that were compared may have ended in different structures or states.", "Against the structure on which the magnetic orders were first compared, the lowest one's relaxation strains the crystal by up to 1.4% and shifts atoms by up to 0.12 Å."], "on_the_method": {"known_error": "We have no test on magnets or on bands as narrow as its electrons' and holes', whose masses depend strongly on the functional, and whose real carriers often hop as small polarons."}}, "run_times": {"this_property": ["r²SCAN single point with band energies, 4 runs (22 atoms, 90 k-points, spin-polarised): from 4.7 min (bands at 28 k-points) to 9.3 min (bands at 320 k-points) on 16 vCPUs (AMD EPYC), summing to 29 min.", "BoltzTraP2, band interpolation and Boltzmann transport (22 atoms, 14 bands, 64 irreducible k-points): 4 s on 4 vCPUs (AMD EPYC).", "Together these used 7.7 vCPU-hours."]}}